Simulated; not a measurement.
{"formula": "VRh5Zn2", "space_group": "I4/mmm", "property": "plasma frequency and Fermi velocity", "method": {"name": "r²SCAN", "program": "The DFT code and BoltzTraP2 26.3.1", "known_error": "In our tests on 28 metals, its plasma frequencies missed the measured ones by 13% in the median and were mostly too high, most of all in the magnets Fe and FeSn, at 1.7 and 2.6 times the measured."}, "notes": ["BoltzTraP2 interpolated the bands from 180 irreducible k-points. The sums over the Fermi surface are at 300 K, without spin–orbit coupling. The plasma frequency is Drude's, unscreened. All electrons are taken to have one mean free path λ, which isn't calculated. Correlations that make electrons heavier are left out."], "values": {"plasma_frequency_eV": 4.07, "rms_fermi_velocity_1e5_m_per_s": 3.91, "resistivity_times_mean_free_path_1e-16_ohm_m2": 12.5, "lowest_plasma_frequency_eV": 4.06, "highest_plasma_frequency_eV": 4.1, "resistivity_times_mean_free_path_along_best_axis_1e-16_ohm_m2": 11.4, "resistivity_times_mean_free_path_along_worst_axis_1e-16_ohm_m2": 13.2}, "structure": {"cell": {"a": 3.906, "c": 14.062}, "sites": [["V", "2a", 0, 0, 0], ["Rh", "2b", 0, 0, 0.5], ["Rh", "8g", 0, 0.5, 0.1253], ["Zn", "4e", 0, 0, 0.2499]], "relaxed_in": "r²SCAN", "starting_structure": "a calculated one from the Alexandria database"}, "ground_state": {"method": "r²SCAN", "program": "dft", "energy_above_hull_meV_per_atom": 33, "magnetic_order": "none"}, "notes_on_the_results": {"notes": ["The plasma frequency is 4.06 eV in the ab plane and 4.10 along c, with a root mean square of 4.07. On their own k-mesh, these sums have 0.56 states per eV and atom at the Fermi level.", "The resistivity times λ is 13.2 × 10⁻¹⁶ Ω m² in the ab plane and 11.4 along c, with a harmonic mean of 12.5."]}, "run_times": {"this_property": ["r²SCAN single point with band energies, 2 runs (8 atoms, 400 k-points): 14 s (bands at 87 k-points) and 19 s (bands at 180 k-points) on 4 vCPUs (AMD EPYC).", "r²SCAN single point with band energies (8 atoms, 400 k-points, bands at 320 k-points): 15 s on 16 vCPUs (AMD EPYC).", "BoltzTraP2, band interpolation and Boltzmann transport, 2 runs (8 atoms, 9 bands): 4 s (87 irreducible k-points) and 4 s (180 irreducible k-points) on 4 vCPUs (AMD EPYC).", "Together these used 6.7 vCPU-minutes."]}}